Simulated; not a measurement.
{"formula": "Ba2Cu6As5", "space_group": "I4/mmm", "property": "electric field gradients and quadrupole couplings", "method": {"name": "r²SCAN", "program": "dft", "known_error": "In our tests on 74 crystals, 83 quadrupole couplings of various elements lay typically 10% from the measured ones, and within 25% four times in five, though small ones can be far off."}, "notes": ["The gradients are for atoms at rest. Vzz is the tensor's principal value of largest size. A coupling is the size of eQVzz/h, for the isotope's tabulated quadrupole moment Q (Stone, IAEA, INDC(NDS)-0833, 2021). A site's number counts its element's sites in the structure's order."], "caution": "Some of these results are doubtful; see the notes after them.", "structure": {"cell": {"a": 4.131, "c": 29.888}, "sites": [["Ba", "4e", 0, 0, 0.148], ["Cu", "4d", 0, 0.5, 0.25], ["Cu", "8g", 0, 0.5, 0.0464], ["As", "2a", 0, 0, 0], ["As", "4e", 0, 0, 0.293], ["As", "4e", 0, 0, 0.4118]], "relaxed_in": "r²SCAN", "starting_structure": "a calculated one, made by putting other elements into a structure from the Materials Project or the Crystallography Open Database and relaxing it with the learned potential PET-OMat"}, "values": {"sites": {"Ba": {"Vzz_1e21_V_per_m2": -1.0, "asymmetry": 0.0, "isotope": "137Ba", "quadrupole_coupling_size_MHz": 5.73, "highest_NQR_line_MHz": 2.87}, "Cu1": {"Vzz_1e21_V_per_m2": 0.58, "asymmetry": 0.0, "Vzz_axis": "along c", "isotope": "63Cu", "quadrupole_coupling_size_MHz": 3.1, "highest_NQR_line_MHz": 1.55}, "Cu2": {"Vzz_1e21_V_per_m2": -2.64, "asymmetry": 0.67, "Vzz_axis": "at right angles to c", "isotope": "63Cu", "quadrupole_coupling_size_MHz": 14.0, "highest_NQR_line_MHz": 7.53}, "As1": {"Vzz_1e21_V_per_m2": 3.2, "asymmetry": 0.0, "isotope": "75As", "quadrupole_coupling_size_MHz": 24.0, "highest_NQR_line_MHz": 12.0}, "As2": {"Vzz_1e21_V_per_m2": 4.8, "asymmetry": 0.0, "isotope": "75As", "quadrupole_coupling_size_MHz": 36.1, "highest_NQR_line_MHz": 18.0}, "As3": {"Vzz_1e21_V_per_m2": 4.0, "asymmetry": 0.0, "isotope": "75As", "quadrupole_coupling_size_MHz": 30.1, "highest_NQR_line_MHz": 15.0}}}, "ground_state": {"method": "r²SCAN", "program": "dft", "energy_above_hull_meV_per_atom": 25, "magnetic_order": "none"}, "notes_on_the_results": {"notes": ["At Cu1, a coarser mesh of k-points changes the gradient by 9%.", "By Löwdin's projections, Cu1's d orbitals hold 9.69 electrons, and dxy + dx²−y² − (dxz + dyz)/2 − dz² is −0.02, with z along the axis of Vzz; Cu2's d orbitals hold 9.71 electrons, and dxy + dx²−y² − (dxz + dyz)/2 − dz² is +0.01, with z along the axis of Vzz. These counts move charge from anions to cations, so they compare only between sites with like neighbours, and to about 0.03 electron. A positive imbalance makes Vzz more positive, but uneven p orbitals, which aren't counted, often outweigh it.", "At Ba, As1, As2 and As3, a coarser mesh of k-points may change the gradient by up to a quarter, or by 0.04 × 10²¹ V/m² where it is small."]}, "run_times": {"this_property": ["r²SCAN single point with electric field gradients (13 atoms, 1,024 k-points): 23 s on 16 vCPUs (AMD EPYC).", "r²SCAN single point with electric field gradients (13 atoms, 400 k-points): 40 s on 4 vCPUs (Intel Xeon).", "r²SCAN single point (13 atoms, 400 k-points): 52 s on 4 vCPUs (Intel Xeon).", "Together these used 12 vCPU-minutes."]}}